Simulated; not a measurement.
{"formula": "BiSbTe3", "space_group": "P2_1/m", "property": "Mössbauer parameters", "of": {"nucleus": "121Sb"}, "method": {"name": "r²SCAN+rVV10", "program": "dft", "known_error": "In our tests its isomer shifts missed 16 measured ones by 0.5 mm/s on average, and its quadrupole couplings missed 83 measured ones of various elements, three of them Sb's, by 10% in the median."}, "notes": ["The parameters are for atoms at rest. Velocities are for the γ ray of 37.13 keV. The coupling is eQVzz, for the ground level's tabulated quadrupole moment Q of −543 mb (Stone, IAEA, INDC(NDS)-0833, 2021).", "The isomer shift is against InSb, from the density at the nucleus by a straight line that is fitted to the measured shifts of 16 sites. In our tests that line put InSb itself at +0.47 mm/s, and not at zero. How well it ranks similar crystals hasn't been tested.", "Spin–orbit coupling is left out, which can move the gradients at and beside Bi, Sb and Te. In our tests it moved some heavy elements' by next to nothing, and Bi's in Bi₂Se₃ by over half.", "The remaining notes are on the crystal's structure and ground state.", "The ground state's two gaps alone don't show whether spin–orbit coupling has inverted the bands.", "Without spin–orbit coupling, the gap in r²SCAN+rVV10 of a compound of Pb, Bi or Po can be far wider than the real one, as it is in PbTe and Bi₂Te₃.", "With spin–orbit coupling a gap in r²SCAN+rVV10 is usually too narrow, unless the bands are inverted, so it needn't be nearer the real one than the gap without."], "caution": "The crystal's structure or ground state is in some doubt; see the notes after the results.", "values": {"sites": {"Sb": {"isomer_shift_mm_per_s": -6.53, "quadrupole_coupling_mm_per_s": 1.34, "Vzz_1e21_V_per_m2": -3.05, "asymmetry": 0.71, "Vzz_axis": "at 25° to its shortest bond (to Te)"}}}, "structure": {"cell": {"a": 7.435, "b": 4.305, "c": 11.295, "beta": 100.95}, "sites": [["Bi", "2e", 0.1388, 0.25, 0.1425], ["Sb", "2e", 0.2649, 0.25, 0.5002], ["Te", "2e", 0.5365, 0.25, 0.3373], ["Te", "2e", 0.7418, 0.25, 0.0193], ["Te", "2e", 0.9635, 0.25, 0.6655]], "relaxed_in": "r²SCAN+rVV10", "starting_structure": "a calculated one from the Alexandria database"}, "ground_state": {"method": "r²SCAN+rVV10", "program": "dft", "energy_above_hull_meV_per_atom": 40, "magnetic_order": "none"}, "notes_on_the_results": {"notes": ["By Löwdin's projections, Sb's valence shell holds 1.94 s and 2.70 p electrons, of which the p orbital along the axis of Vzz holds 0.92 electrons, and the two across it 0.89 each on average. These counts move charge from anions to cations, so they compare only between sites with like neighbours, and to about 0.03 electron. In our tests an imbalance of under 0.2 electron followed the gradient poorly. In a few test crystals an s electron was worth about −19 mm/s of shift, and a p electron +1.", "The remaining notes are on the crystal's structure and ground state.", "Another structure of this formula, one from the Materials Project in space group R3m, lies 34 meV per atom below the crystal."]}, "run_times": {"this_property": ["r²SCAN+rVV10 single point with electric field gradients (10 atoms, 120 k-points): 11 s on 16 vCPUs (AMD EPYC).", "r²SCAN+rVV10 single point (10 atoms, 120 k-points): 12 s on 16 vCPUs (AMD EPYC).", "Together these used 6.1 vCPU-minutes."]}}